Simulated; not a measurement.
{"formula": "Sr4Rh", "space_group": "Fdd2", "property": "electric field gradients and quadrupole couplings", "method": {"name": "r²SCAN", "program": "dft", "known_error": "In our tests on 74 crystals, 83 quadrupole couplings of various elements lay typically 10% from the measured ones, and within 25% four times in five, though small ones can be far off."}, "notes": ["The gradients are for atoms at rest. Vzz is the tensor's principal value of largest size. A coupling is the size of eQVzz/h, for the isotope's tabulated quadrupole moment Q (Stone, IAEA, INDC(NDS)-0833, 2021). A site's number counts its element's sites in the structure's order."], "caution": "Some of these results are doubtful; see the notes after them.", "structure": {"cell": {"a": 14.1, "b": 14.665, "c": 8.618}, "sites": [["Sr", "16b", 0.1177, 0.0827, 0], ["Sr", "16b", 0.1178, 0.0895, 0.4806], ["Rh", "8a", 0, 0, 0.2329]], "relaxed_in": "r²SCAN", "starting_structure": "a calculated one from the Open Quantum Materials Database"}, "values": {"sites": {"Sr1": {"Vzz_1e21_V_per_m2": -3.03, "asymmetry": 0.07, "Vzz_axis": "towards a neighbouring Rh", "isotope": "87Sr", "quadrupole_coupling_size_MHz": 22.4, "highest_NQR_line_MHz": 3.73}, "Sr2": {"Vzz_1e21_V_per_m2": -5.21, "asymmetry": 0.32, "Vzz_axis": "at 22° to its shortest bond (to Rh)", "isotope": "87Sr", "quadrupole_coupling_size_MHz": 38.4, "highest_NQR_line_MHz": 6.35}, "Rh": {"Vzz_1e21_V_per_m2": -1.38, "asymmetry": 0.35}}}, "ground_state": {"method": "r²SCAN", "program": "dft", "energy_above_hull_meV_per_atom": 1, "magnetic_order": "none"}, "notes_on_the_results": {"notes": ["At Rh, a coarser mesh of k-points may change the gradient by up to a quarter, or by 0.04 × 10²¹ V/m² where it is small."]}, "run_times": {"this_property": ["r²SCAN single point with electric field gradients, 2 runs (10 atoms): 28 s (8×8×8 k-mesh) and 42 s (10×10×10 k-mesh) on 16 vCPUs (AMD EPYC)."]}}